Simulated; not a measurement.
{"material": "Ni₂In₃ with Fe on 1 of 8 Ni sites and Ga on 4 of 12 In sites", "family": "alloyed compounds of solder joints and wire bonds", "design": {"compound": "Ni2In3", "pad_additive": "Fe", "pad_percent": 10, "solder_additive": "Ga", "solder_percent": 30}, "formula": "Ni7FeIn8Ga4", "started_from": "a measured structure of the plain compound (Zeitschrift für Metallkunde 41, 401, 1950; Crystallography Open Database 1538148)", "space_group_of_that_start": "P-3m1", "method": "r²SCAN, at 0 K, with the cell and atoms relaxed and without spin–orbit coupling", "check_against_measurements": {"summary": "For plain compounds the change of volume passed its check against diffraction, where differences between two missed by 1.6 percentage points (root mean square, 106 crystals), or 2.1 for those of Fe and Co (19). So did an additive's effect on it in alloys without Fe or Co, missing by 0.8 in 10 series. The heat was compared with calorimetry on 52 crystals, and on 11 additions, whose effects it missed by 3.7 kJ for each mole of atoms, against a bar of 2.5, and the energy above rivals is unchecked.", "properties": {"change of volume": {"bar": "missed, with an error in an additive's effect of 1.01 percentage points in alloys with Fe or Co, the only ones that missed, against a bar of 1 and 1.7 for predicting no change", "least_change_taken_as_resolved": "2.2 percentage points"}, "heat of reaction": {"bar": "missed, with an error in a change of 11 kJ for each mole of atoms, against a bar of 8 and 27 for predicting no change", "least_change_taken_as_resolved": "11.1 kJ/mol of atoms"}}}, "warnings": "The compound is in the lowest of the ordered structures that were tried, which isn't always the one that is known, and it may form only when hot or under pressure. Most measured compounds of Cu, Ni, Fe and Co give out more heat than is calculated, so a positive heat needn't mean that one doesn't form. The rivals are the elements and a list of binary compounds, calculated in the same way, with no solid solutions or ternary compounds. Phonons aren't tested.", "volume_change_on_forming_from_the_solid_elements_percent": -12.27, "heat_of_formation_kJ_per_mole_of_atoms": -21.45, "energy_above_its_rivals_kJ_per_mole_of_atoms": 4.55, "rivals_lowest_mixture_by_shares_of_the_atoms": {"Fe3Ga": 0.067, "Ni2Ga3": 0.306, "Ni2In3": 0.394, "Ni3In7": 0.233}, "largest_move_of_an_atom_on_relaxing_angstrom": 0.06, "largest_strain_of_the_cells_shape_percent": 4.8, "passes_the_test_of_stability": true, "test_of_stability": "On relaxing, no atom moves by over 0.6 Å and the cell's shape strains by at most 12%. The crystal also lies at most 5 kJ for each mole of atoms above its rivals, or, if the compound without additives already lies above its own rivals, at most 5 kJ more than that.", "volume_cubic_angstrom_per_atom": 16.333, "density_g_per_cm3": 8.46, "structure_before_relaxing": {"cell_angstrom": [[6.6753, 0.0, 0.0], [2.5997, 6.1483, 0.0], [2.7171, 1.8011, 7.8691]], "symbols": ["Fe", "Ni", "Ga", "In", "In", "Ni", "Ni", "Ga", "In", "In", "Ni", "Ni", "Ga", "In", "In", "Ni", "Ni", "Ga", "In", "In"], "fractional_positions": [[0.09917, 0.76583, 0.78375], [0.90083, 0.23417, 0.71625], [-0.0, 0.0, 0.5], [0.84617, 0.51283, 0.91025], [0.15383, 0.48717, 0.58975], [0.09917, 0.76583, 0.28375], [0.90083, 0.23417, 0.21625], [0.0, 0.0, 0.0], [0.84617, 0.51283, 0.41025], [0.15383, 0.48717, 0.08975], [0.59917, 0.26583, 0.53375], [0.40083, 0.73417, 0.46625], [0.5, 0.5, 0.25], [0.34617, 0.01283, 0.66025], [0.65383, 0.98717, 0.33975], [0.59917, 0.26583, 0.03375], [0.40083, 0.73417, 0.96625], [0.5, 0.5, 0.75], [0.34617, 0.01283, 0.16025], [0.65383, 0.98717, 0.83975]]}, "structure_after_relaxing": {"cell_angstrom": [[6.8217, 0.1935, -0.1368], [2.8351, 6.2103, -0.1346], [2.6675, 1.7719, 7.7366]], "symbols": ["Fe", "Ni", "Ga", "In", "In", "Ni", "Ni", "Ga", "In", "In", "Ni", "Ni", "Ga", "In", "In", "Ni", "Ni", "Ga", "In", "In"], "fractional_positions": [[0.10353, 0.76735, 0.78335], [0.89972, 0.22486, 0.71813], [0.00149, 0.00356, 0.49462], [0.84033, 0.50849, 0.9118], [0.15698, 0.49191, 0.58663], [0.10183, 0.76712, 0.28235], [0.89655, 0.23238, 0.21878], [0.00067, 0.00611, 0.00295], [0.84038, 0.50815, 0.41379], [0.1562, 0.48899, 0.08982], [0.60168, 0.26682, 0.53264], [0.39836, 0.73237, 0.46769], [0.49988, 0.50016, 0.25003], [0.34699, 0.01146, 0.65914], [0.65878, 0.99182, 0.33575], [0.60149, 0.26977, 0.0322], [0.39339, 0.73267, 0.96768], [0.50411, 0.49789, 0.74921], [0.34247, 0.00657, 0.16348], [0.65516, 0.99155, 0.83998]]}, "additives_sites": "One ordered arrangement, the lowest that the learned potential PET-MAD found on relaxing candidates. It also gave the starting volume.", "moments_from_a_parallel_start_bohr_magnetons": [2.42, 0.03, -0.01, -0.01, -0.01, -0.04, 0.01, -0.01, -0.0, -0.01, -0.02, -0.02, -0.0, -0.01, -0.0, -0.01, -0.03, -0.02, -0.0, -0.01], "run_times": ["search of arrangements with the learned potential PET-MAD (20 atoms): 64 s on 16 vCPUs (AMD EPYC).", "r²SCAN relaxation of the cell, 2 runs (20 atoms): 1,328 to 2,133 s each on 16 vCPUs (AMD EPYC).", "r²SCAN relaxation of the cell, 2 runs (20 atoms): 760 to 872 s each on 60 vCPUs (AMD EPYC)."]}